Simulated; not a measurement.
{"formula": "Ag2MgSnS4", "space_group": "P-42m", "property": "Seebeck coefficient against doping and temperature", "of": {"carriers": "holes"}, "method": {"name": "Boltzmann equation at a constant relaxation time, on r²SCAN's bands with spin–orbit coupling", "program": "The DFT code and BoltzTraP2 26.3.1", "known_error": "In our tests on 18 doped crystals with gaps under 1 eV in r²SCAN, it missed 76 measured coefficients by 24 μV/K in the median, and nine in ten by under 100."}, "notes": ["BoltzTraP2 interpolated the bands from 121 k-points that symmetry leaves distinct, and misses further points near the edges by about 1 meV.", "Each mass is that of one parabolic band with as many holes and the same conductivity or Seebeck coefficient. Those are of the holes alone, and count the undoped crystal's own among them.", "The values without an axis are for grains of all orientations side by side.", "While one sign of carrier conducts, the coefficient depends on how the relaxation time changes with energy, and not on its length. The second set of values has scattering in proportion to the density of states, which in doped crystals missed measurements by more, nearly always falling short, and sometimes had the wrong sign.", "Doping only moves the Fermi level in the static crystal's bands, which is crude at 10²¹ per cm³. Phonon drag and polarons are left out, and whether the crystal can be so doped or so heated isn't calculated.", "The remaining notes are on the crystal's structure and ground state.", "r²SCAN puts Cu's and Ag's filled d levels too high, so such a compound's gap is typically 0.6 to 1.1 eV too narrow, and can close."], "caution": "Some of these results are doubtful; see the notes after them.", "values": {"net_doping_per_cm3": [1e+18, 1e+19, 1e+20, 1e+21], "seebeck_coefficient_microvolt_per_K": {"300 K": [594, 399, 218, 96], "600 K": [724, 527, 333, 164], "900 K": [243, 579, 392, 205]}, "seebeck_coefficient_with_scattering_by_density_of_states_microvolt_per_K": {"300 K": [474, 283, 129, 16], "600 K": [599, 416, 226, 76], "900 K": [-528, 295, 300, 136]}, "seebeck_coefficient_by_axis_microvolt_per_K": {"a": {"300 K": [602, 406, 227, 105], "600 K": [737, 540, 346, 174], "900 K": [269, 590, 402, 214]}, "c": {"300 K": [581, 385, 200, 73], "600 K": [694, 496, 302, 135], "900 K": [171, 547, 361, 177]}}, "conductivity_over_relaxation_time_1e18_per_ohm_m_s": {"300 K": [0.021, 0.21, 2.0, 17], "600 K": [0.017, 0.17, 1.7, 15], "900 K": [0.024, 0.14, 1.4, 12]}, "conductivity_over_relaxation_time_by_axis_1e18_per_ohm_m_s": {"a": {"300 K": [0.02, 0.2, 2.0, 18], "600 K": [0.018, 0.18, 1.8, 16], "900 K": [0.026, 0.15, 1.5, 14]}, "c": {"300 K": [0.022, 0.22, 2.1, 14], "600 K": [0.015, 0.15, 1.5, 11], "900 K": [0.019, 0.11, 1.0, 8.7]}}, "undoped_seebeck_coefficient_microvolt_per_K": {"600 K": -581, "900 K": -408}, "undoped_seebeck_coefficient_with_scattering_by_density_of_states_microvolt_per_K": {"600 K": -754, "900 K": -495}, "undoped_seebeck_coefficient_by_axis_microvolt_per_K": {"a": {"600 K": -581, "900 K": -395}, "c": {"600 K": -582, "900 K": -441}}, "undoped_conductivity_over_relaxation_time_1e18_per_ohm_m_s": {"600 K": 0.00081, "900 K": 0.033}, "undoped_conductivity_over_relaxation_time_by_axis_1e18_per_ohm_m_s": {"a": {"600 K": 0.00087, "900 K": 0.035}, "c": {"600 K": 0.00071, "900 K": 0.029}}, "undoped_carriers_of_each_sign_per_cm3": {"600 K": 6800000000000000.0, "900 K": 3.2e+17}, "fermi_level_below_the_valence_band_top_eV": {"300 K": [-0.1, -0.04, 0.03, 0.14], "600 K": [-0.28, -0.16, -0.04, 0.11], "900 K": [-0.49, -0.32, -0.14, 0.06]}, "conductivity_mass_in_electron_masses": {"300 K": [1.4, 1.4, 1.4, 1.7], "600 K": [1.7, 1.7, 1.7, 1.9], "900 K": [2.0, 2.0, 2.1, 2.3]}, "seebeck_mass_in_electron_masses": {"300 K": [2.2, 2.2, 2.4, 3.4], "600 K": [3.0, 3.0, 3.1, 3.5], "900 K": [3.2, 3.2, 3.3, 3.3]}, "highest_power_factor_over_relaxation_time_1e10_W_per_m_K2_s": {"300 K": 16, "600 K": 39, "900 K": 52}, "doping_at_that_power_factor_per_cm3": {"300 K": 1e+21, "600 K": 1e+21, "900 K": 1e+21}, "seebeck_coefficient_at_that_power_factor_microvolt_per_K": {"300 K": 96, "600 K": 164, "900 K": 205}, "with_a_coefficient_of_at_least_100_microvolt_per_K": {"highest_power_factor_over_relaxation_time_1e10_W_per_m_K2_s": {"300 K": 15}, "doping_at_that_power_factor_per_cm3": {"300 K": 9e+20}, "seebeck_coefficient_at_that_power_factor_microvolt_per_K": {"300 K": 101}}, "gap_of_these_bands_eV": 0.92}, "structure": {"cell": {"a": 5.65, "c": 5.98}, "sites": [["Ag", "2e", 0.5, 0, 0], ["Mg", "1b", 0.5, 0.5, 0.5], ["Sn", "1c", 0, 0, 0.5], ["S", "4n", 0.2471, 0.2471, 0.2653]], "relaxed_in": "r²SCAN", "starting_structure": "a calculated one, made by putting other elements into a structure from the Materials Project or the Crystallography Open Database and relaxing it with the learned potential PET-OMat"}, "ground_state": {"method": "r²SCAN", "program": "dft", "energy_above_hull_meV_per_atom": 22, "magnetic_order": "none"}, "notes_on_the_results": {"notes": ["The undoped crystal's own electrons and holes change the coefficient by 10 μV/K or more up to 10¹⁹ per cm³ at 900 K, and the second set's often at heavier doping and lower temperature too. Those values hang on the gap, and on giving electrons and holes the same relaxation time. r²SCAN usually makes a gap too narrow. HSE06 gives these bands a gap of 1.58 eV.", "The bands have a gap of 0.92 eV, against a gap of 0.94 eV without spin–orbit coupling.", "Within 0.3 eV of their top, the valence bands have maxima at Γ (one valley), at Γ (one valley, 0.04 eV lower), at A (one valley, 0.14 eV lower) and at A (one valley, 0.25 eV lower). Valleys with a barrier of under 15 meV between them count as one.", "The undoped values hang on the gap, and the coefficient above all on the assumption that electrons and holes have the same relaxation time. At 600 K they hold only for a perfect crystal, since a real one's defects can outnumber so few carriers. At 300 K the gap is too wide for the sums to give them.", "The highest power factor is sought among the dopings of 10¹⁷ to 10²¹ per cm³ that give the coefficient the carriers' own sign, and leave the Fermi level within 0.5 eV of the gap. At 300, 600 and 900 K it is still rising at one of those limits. At 300 K its coefficient is under 100 μV/K in size, so the carriers' own conduction of heat would leave a poor thermoelectric.", "The remaining notes are on the crystal's structure and ground state.", "Another structure of this formula, one from Alexandria in space group I-4, lies 17 meV per atom below the crystal."]}, "run_times": {"this_property": ["r²SCAN+SOC single point with band energies, 3 runs (8 atoms, 5×5×5 k-mesh): from 11 s (bands at 30 k-points) to 20 s (bands at 86 k-points) on 16 vCPUs (AMD EPYC), summing to 42 s.", "r²SCAN+SOC single point with band energies (8 atoms, 5×5×5 k-mesh, bands at 3 k-points): 18 s on 4 vCPUs (AMD EPYC).", "BoltzTraP2, band interpolation and Boltzmann transport (8 atoms, 12 bands, 121 irreducible k-points): 9 s on 4 vCPUs (AMD EPYC).", "BoltzTraP2, band interpolation and search for valleys (8 atoms, 12 bands, 121 irreducible k-points): 7 s on 4 vCPUs (AMD EPYC).", "Together these used 13 vCPU-minutes."]}}